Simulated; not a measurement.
{"formula": "Mg2TaNi3Sb3", "space_group": "Cc", "property": "band gap", "method": {"name": "HSE06, without phonons or spin–orbit coupling, but for the values that name the coupling", "program": "dft", "known_error": "In our tests on eight compounds of Cr, Fe, Co or Ni without moments, HSE06's gap was always wider than the measured one, by 0.5 to 2.3 eV, about as much as it lay above plain r²SCAN's."}, "notes": ["The change that spin–orbit coupling makes to the gap is from HSE06 made self-consistent with it.", "Coordinates of k are in the reciprocal axes of the conventional cell."], "values": {"band_gap_eV": 0.62, "gap_type": "indirect", "valence_top_at": "Γ", "conduction_bottom_at": "zone-boundary point k = (0, 1, 0)", "least_direct_gap_eV": 0.73, "least_direct_gap_at": "zone-boundary point k = (0, 1, 0)", "band_gap_with_spin_orbit_eV": 0.62, "least_direct_gap_with_spin_orbit_eV": 0.74}, "structure": {"cell": {"a": 7.358, "b": 12.73, "c": 7.341, "beta": 109.46}, "sites": [["Mg", "4a", 0, 0.0835, 0], ["Mg", "4a", 0.0051, 0.2508, 0.5004], ["Ta", "4a", 0.0059, 0.4171, 0.0037], ["Ni", "4a", 0.3619, 0.4162, 0.121], ["Ni", "4a", 0.385, 0.2411, 0.6212], ["Ni", "4a", 0.3891, 0.0757, 0.1377], ["Sb", "4a", 0.2471, 0.0838, 0.7544], ["Sb", "4a", 0.2551, 0.2476, 0.2505], ["Sb", "4a", 0.2581, 0.4132, 0.7491]], "relaxed_in": "r²SCAN", "starting_structure": "a calculated one from the Open Quantum Materials Database"}, "ground_state": {"method": "r²SCAN", "program": "dft", "energy_above_hull_meV_per_atom": 0, "band_gap_eV": 0.49, "band_gap_with_spin_orbit_eV": 0.48, "magnetic_order": "none"}, "run_times": {"this_property": ["HSE06 single point with band energies, 2 runs (18 atoms): 31 s (18 k-points, bands at 2 k-points) and 98 s (60 k-points, bands at 5 k-points) on 16 vCPUs (AMD EPYC).", "HSE06+SOC single point with band energies (18 atoms, 18 k-points, bands at 2 k-points): 2.5 min on 32 vCPUs (AMD EPYC).", "Together these used 1.9 vCPU-hours."]}}